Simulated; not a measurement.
{"formula": "Ca2AgGa5", "space_group": "Cmcm", "property": "relaxed structure and formation energy", "method": {"name": "r²SCAN", "program": "dft", "known_error": "On alloys and other crystals with few anions or none in our tests, it missed measured formation enthalpies by 0.05 eV per atom and volumes by 1.5% on average. Its competing phases and elements may have used any of our builds. Put on one zero, their energies agreed within 0.13 meV per atom in nine of ten, but about one magnetic run in fifty ended in another state."}, "notes": ["A learned potential took the relaxation's first steps, and DFT finished it. No distortion of lower symmetry was looked for, except any that an order of spins or orbitals brings, so the crystal may be unstable against one.", "The hull is built from a list of measured and predicted phases of these elements, in the same method. Most of those were relaxed by a learned potential and then loosely by DFT, which in a few left the potential's cell as it was.", "In our tests the cohesive energies of 22 transition metals missed by 0.4 eV per atom on average, and a compound carries its elements' errors in proportion.", "The states at the Fermi level are averaged over about 0.1 eV.", "A label such as Ca1 counts that element's sites, in the structure's order.", "The formation energy is relative to fcc Ca, fcc Ag and α-Ga.", "Our list of phases has no other structure of this formula, so none was compared."], "structure": {"cell": {"a": 4.269, "b": 16.785, "c": 9.169}, "sites": [["Ca", "4a", 0, 0, 0], ["Ca", "4c", 0, 0.1981, 0.25], ["Ag", "4c", 0, 0.553, 0.25], ["Ga", "4c", 0, 0.4016, 0.25], ["Ga", "8f", 0, 0.1927, 0.6065], ["Ga", "8f", 0, 0.3531, 0.524]], "relaxed_in": "r²SCAN", "before_relaxation": {"source": "a calculated one from the Alexandria database", "space_group": "Cmcm", "cell": {"a": 4.274, "b": 16.955, "c": 9.357}, "sites": [["Ca", "4a", 0, 0, 0], ["Ca", "4c", 0, 0.1968, 0.25], ["Ag", "4c", 0, 0.5504, 0.25], ["Ga", "4c", 0, 0.3982, 0.25], ["Ga", "8f", 0, 0.1951, 0.6058], ["Ga", "8f", 0, 0.3545, 0.5266]]}}, "values": {"formation_energy_eV_per_atom": -0.43, "energy_above_hull_meV_per_atom": 51, "cohesive_energy_eV_per_atom": 3.08, "band_gap_eV": 0.0, "states_at_fermi_level_per_eV_per_atom": 0.35, "unenhanced_sommerfeld_coefficient_mJ_per_K2_per_mol_of_atoms": 0.82, "density_g_per_cm3": 5.43, "volume_Å3_per_atom": 20.53, "magnetic_order": "none", "dimensions_of_bonding": 3, "is_polar": false, "nearest_neighbours_Å": {"Ag–Ga": 2.54, "Ga–Ga": 2.56, "Ca–Ga": 3.1, "Ca–Ag": 3.24}, "neighbours": {"Ca1": "4 Ag at 3.26 Å and 10 Ga (4 at 3.27, 2 at 3.38 and 4 at 3.54 Å)", "Ca2": "11 Ga at 3.10 to 3.42 Å and 2 Ag at 3.24 Å", "Ag": "3 Ga (1 at 2.54 and 2 at 2.60 Å) and 6 Ca (2 at 3.24 and 4 at 3.26 Å)", "Ga1": "1 Ag at 2.54 Å, 6 Ga (2 at 2.64 and 4 at 2.97 Å) and 5 Ca (1 at 3.42 and 4 at 3.54 Å) [distorted cuboctahedron]", "Ga2": "6 Ga at 2.56 to 2.97 Å and 4 Ca (2 at 3.11, 1 at 3.27 and 1 at 3.38 Å)", "Ga3": "4 Ga (2 at 2.56, 1 at 2.64 and 1 at 2.80 Å), 1 Ag at 2.60 Å and 4 Ca (2 at 3.10 and 2 at 3.27 Å)"}, "lowest_mixture_of_other_formulas": [{"formula": "Ca3Ag3Ga8", "space_group": "Immm", "share_of_atoms": 0.583, "formation_energy_eV_per_atom": -0.429, "structure_is_from": "OQMD"}, {"formula": "CaGa2", "space_group": "P6_3/mmc", "share_of_atoms": 0.312, "formation_energy_eV_per_atom": -0.601, "structure_is_from": "the Materials Project"}, {"formula": "CaGa4", "space_group": "I4/mmm", "share_of_atoms": 0.104, "formation_energy_eV_per_atom": -0.422, "structure_is_from": "the Materials Project"}], "energy_above_that_mixture_meV_per_atom": 51}, "notes_on_the_results": {"notes": ["No moments survive from a start with parallel spins."]}, "run_times": {"relaxation_and_ground_state": ["The learned potential PET-MAD, first guess at the structure, which DFT may not use (16 atoms): 13 s on 4 vCPUs (Intel Xeon).", "r²SCAN single point, 2 runs (16 atoms): 33 s (120 k-points, light settings) and 50 s (48 k-points, spin-polarised) on 4 vCPUs (Intel Xeon).", "r²SCAN single point, 2 runs (16 atoms): 9 s (270 k-points) and 12 s (120 k-points, spin-polarised, light settings) on 16 vCPUs.", "r²SCAN relaxation, 2 runs (16 atoms): 10 s (108 k-points, 5 steps) and 42 s (270 k-points, 4 steps) on 16 vCPUs.", "r²SCAN single point with band energies (16 atoms, 160 k-points, bands at 142 k-points): 45 s on 16 vCPUs (Intel Xeon).", "Together these used 38 vCPU-minutes."]}}